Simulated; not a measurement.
{"formula": "V5MoGe2", "space_group": "P-4m2", "property": "plasma frequency and Fermi velocity", "method": {"name": "r²SCAN", "program": "The DFT code and BoltzTraP2 26.3.1", "known_error": "In our tests on 28 metals, its plasma frequencies missed the measured ones by 13% in the median and were mostly too high, most of all in the magnets Fe and FeSn, at 1.7 and 2.6 times the measured."}, "notes": ["BoltzTraP2 interpolated the bands from 448 irreducible k-points. The sums over the Fermi surface are at 300 K, without spin–orbit coupling. The plasma frequency is Drude's, unscreened. All electrons are taken to have one mean free path λ, which isn't calculated. Correlations that make electrons heavier are left out."], "values": {"plasma_frequency_eV": 2.85, "rms_fermi_velocity_1e5_m_per_s": 1.89, "resistivity_times_mean_free_path_1e-16_ohm_m2": 13.0, "lowest_plasma_frequency_eV": 2.48, "highest_plasma_frequency_eV": 3.02, "resistivity_times_mean_free_path_along_best_axis_1e-16_ohm_m2": 11.8, "resistivity_times_mean_free_path_along_worst_axis_1e-16_ohm_m2": 16.1}, "structure": {"cell": {"a": 4.754, "c": 4.8}, "sites": [["V", "1a", 0, 0, 0], ["V", "4k", 0.2504, 0.5, 0.2542], ["Mo", "1d", 0, 0, 0.5], ["Ge", "2g", 0, 0.5, 0.7596]], "relaxed_in": "r²SCAN", "starting_structure": "a calculated one from the Open Quantum Materials Database"}, "ground_state": {"method": "r²SCAN", "program": "dft", "energy_above_hull_meV_per_atom": 0, "magnetic_order": "none"}, "notes_on_the_results": {"notes": ["The plasma frequency is 3.02 eV in the ab plane and 2.48 along c, with a root mean square of 2.85. On their own k-mesh, these sums have 1.18 states per eV and atom at the Fermi level.", "The resistivity times λ is 11.8 × 10⁻¹⁶ Ω m² in the ab plane and 16.1 along c, with a harmonic mean of 13.0."]}, "run_times": {"this_property": ["r²SCAN single point with band energies, 2 runs (8 atoms, 392 k-points): 24 s (bands at 80 k-points) and 31 s (bands at 180 k-points) on 4 vCPUs (AMD EPYC).", "r²SCAN single point with band energies, 3 runs (8 atoms, 392 k-points): from 13 s to 16 s (both of those: bands at 320 k-points) on 16 vCPUs (AMD EPYC), summing to 44 s.", "BoltzTraP2, band interpolation and Boltzmann transport, 3 runs (8 atoms, 10 bands): from 6 s (80 irreducible k-points) to 7 s (448 irreducible k-points) on 4 vCPUs (AMD EPYC), summing to 19 s.", "Together these used 17 vCPU-minutes."]}}